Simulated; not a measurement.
{"formula": "Sr3Ta2O8", "space_group": "C2/c", "property": "Bader charges", "method": {"name": "r²SCAN, with Bader's analysis of the density", "program": "our DFT code", "known_error": "In our tests on over 100 crystals, our DFT code's and VASP's mean charges of an element differed by 0.01 e in the median, and by about 0.3 e at most, in perchlorates, where our DFT code's match a calculation with all the electrons."}, "notes": ["A Bader charge is not an oxidation state: in a salt it's usually smaller, and in an alloy it also counts how the atoms share the space.", "Our own script averages the atoms' charges, and gives any maximum of the density on a bond between two like atoms of a non-metal or metalloid to those atoms.", "The values leave out spin–orbit coupling.", "The remaining notes are on the crystal's structure and ground state.", "In a wide-gap oxide of Ti, V, Nb, Ta, Mo or W, the gap in r²SCAN is typically 0 to 15% below the measured edge of absorption, by our tests."], "caution": "The crystal's structure or ground state is in some doubt; see the notes after the results.", "values": {"mean_charges_e": {"Sr": 1.63, "Ta": 2.93, "O": -1.34}, "mean_basin_volumes_Å3": {"Sr": 17.4, "Ta": 9.8, "O": 15.9}}, "structure": {"cell": {"a": 9.883, "b": 9.081, "c": 9.608, "beta": 112.71}, "sites": [["Sr", "4e", 0, 0.2392, 0.25], ["Sr", "8f", 0.1845, 0.0535, 0.0028], ["Ta", "8f", 0.0669, 0.3571, 0.6227], ["O", "8f", -0.0468, 0.4498, 0.0867], ["O", "8f", 0.0554, 0.1774, 0.521], ["O", "8f", 0.1199, 0.2914, 0.846], ["O", "8f", 0.231, 0.0882, 0.2969]], "relaxed_in": "r²SCAN", "starting_structure": "a calculated one from the Materials Project"}, "ground_state": {"method": "r²SCAN", "program": "our DFT code", "energy_above_hull_meV_per_atom": 68, "magnetic_order": "none"}, "notes_on_the_results": {"notes": ["The remaining notes are on the crystal's structure and ground state.", "The crystal's relaxation moved far from the starting structure."]}, "run_times": {"this_property": ["Our DFT code, r²SCAN single point with Bader charges (26 atoms, 96 k-points): 15 s on 16 vCPUs (AMD EPYC)."]}}